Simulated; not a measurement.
{"material": "amorphous As₂₂Ge₂₁Se₅₁S₆", "nominal_atomic_percent": {"As": 22.0, "Ge": 21.0, "S": 6.0, "Se": 51.0}, "how_its_cells_were_made": "A learned potential (a NEP) cooled 6 melts of about 100 atoms (starting temperature 1200 K) at 0.7 K/ps, under 0.3 GPa, and another, PET-MAD, annealed them. VASP, in r²SCAN+rVV10 without spin, then relaxed each glass's atoms and volume at 0 K. The melts were cooled under a load, which was chosen to bring six trial glasses near their measured densities. So fast a quench leaves more disorder than a real glass has, and the composition may really crystallise or unmix.", "cell": "Number 3 of 6. One cell's values scatter about the glass's.", "atoms_in_the_cell": {"As": 22, "Ge": 21, "S": 6, "Se": 51}, "structure": {"method": "A learned potential's quench, last relaxed in r²SCAN+rVV10 by our DFT code.", "cubic_cell_side_angstrom": 14.101, "positions_angstrom": {"As": [[13.95, 1.29, 9.22], [4.79, 1.23, 13.62], [7.38, 11.37, 10.23], [0.36, 6.44, 6.03], [11.5, 0.79, 8.39], [5.81, 13.29, 7.91], [11.48, 7.71, 10.25], [7.45, 5.73, 8.84], [7.41, 7.8, 4.74], [8.36, 9.14, 2.82], [1.95, 7.89, 9.24], [4.14, 2.25, 5.96], [1.74, 7.82, 11.72], [4.34, 7.25, 9.06], [2.65, 6.1, 5.0], [3.93, 9.3, 4.15], [11.14, 2.18, 2.28], [4.79, 9.44, 0.41], [9.15, 8.44, 10.24], [2.17, 10.37, 9.35], [7.69, 3.0, 5.72], [8.83, 13.44, 9.93]], "Ge": [[1.82, 14.08, 12.2], [5.26, 4.25, 0.47], [6.19, 6.81, 12.31], [4.32, 11.61, 3.19], [7.36, 8.31, 8.28], [9.3, 0.51, 2.64], [0.37, 4.68, 2.89], [7.77, 12.36, 5.04], [12.81, 1.05, 12.74], [5.72, 3.64, 8.81], [2.21, 3.75, 5.61], [7.67, 3.34, 3.19], [12.99, 13.91, 5.76], [0.47, 12.07, 2.96], [11.17, 7.88, 0.67], [1.11, 11.49, 6.5], [1.3, 10.82, 13.65], [8.71, 9.16, 12.6], [9.69, 4.86, 8.25], [9.9, 13.93, 13.35], [13.23, 5.95, 13.68]], "S": [[10.61, 9.72, 13.65], [7.59, 7.69, 13.87], [1.06, 13.73, 6.35], [4.44, 6.06, 13.5], [13.41, 7.77, 0.85], [2.88, 12.25, 12.96]], "Se": [[13.54, 11.4, 0.91], [7.2, 1.36, 2.02], [13.94, 3.99, 0.68], [10.41, 7.88, 2.91], [3.84, 1.62, 8.18], [9.41, 4.64, 5.86], [0.82, 4.5, 7.4], [7.62, 11.26, 12.62], [10.81, 9.99, 9.6], [6.33, 5.13, 2.42], [7.74, 11.74, 7.32], [12.84, 13.63, 3.41], [11.53, 6.46, 8.2], [9.64, 12.7, 1.28], [7.84, 5.49, 11.22], [2.28, 6.06, 2.68], [11.74, 13.17, 12.0], [9.01, 8.28, 6.43], [5.64, 11.52, 1.23], [9.38, 10.97, 4.0], [3.46, 1.57, 11.63], [10.85, 5.95, 13.42], [0.18, 6.0, 11.55], [9.28, 0.16, 4.97], [10.15, 2.99, 9.47], [0.57, 0.67, 0.02], [2.44, 9.34, 0.98], [0.37, 10.32, 4.55], [10.89, 2.06, 13.9], [3.89, 5.05, 9.76], [14.05, 10.64, 8.36], [5.61, 4.31, 6.26], [5.28, 8.54, 10.99], [3.27, 10.87, 7.18], [0.24, 9.75, 11.79], [5.6, 13.18, 4.48], [0.97, 2.62, 3.9], [13.43, 2.65, 11.14], [9.83, 4.12, 2.47], [5.08, 8.11, 2.4], [0.54, 13.34, 10.35], [3.67, 2.67, 1.16], [8.14, 0.5, 11.94], [11.7, 12.55, 7.13], [5.21, 12.28, 10.04], [6.34, 2.97, 12.91], [7.35, 0.84, 8.79], [12.2, 1.96, 6.37], [5.9, 9.51, 5.54], [12.92, 5.78, 4.3], [2.55, 13.19, 2.78]]}}, "density": {"method": "The volume that VASP's r²SCAN+rVV10 gave after the learned potential's quench.", "known_error": "It was about 4% under the measured density in 32 chalcogenide glasses and films.", "g_per_cm3": 4.38}, "thermal_conductivity": {"method": "Calculated by the harmonic theory of Allen and Feldman, in r²SCAN+rVV10 without spin, by our plane-wave PAW DFT code. That relaxed the cell's atoms again at its volume, to 0.003 eV/Å, and found its force constants by perturbation theory, at 300 eV and Γ. They were interpolated to 4×4×4 wavevectors, with the long-ranged forces of the Born charges. A mode's diffusivity sums its couplings to the others by the heat flux, and we gave that sum's delta function a Gaussian's standard deviation of 0.43 meV, which is four spacings of the lower half of the modes. The modes have Bose–Einstein statistics, and the structure is frozen at every temperature. Anharmonicity, the long free paths of sound waves, any electrons' heat and a film's interfaces are left out.", "known_error": "It usually reads low, and it failed its check on changes. For about 35 chalcogenide glasses and films at room temperature, it gave a median of about 0.75 of the measured value, and 0.6 to 1.15 for eight in ten. Most bulk selenides read about 0.7, as did Ge₂Sb₂Te₅, the best-measured film, while one laboratory's films and two Te-rich glasses mostly read high. It followed the changes among bulk Ge–Ga–Se glasses, but among like tellurides it did worse than assuming none. Other temperatures are unchecked, and many such glasses soften or crystallise below 600 K.", "at_300_k_w_per_m_k": 0.155, "along_x_y_and_z_at_300_k_w_per_m_k": [0.144, 0.134, 0.187], "by_temperature_w_per_m_k": {"100 K": 0.139, "150 K": 0.148, "200 K": 0.152, "250 K": 0.154, "300 K": 0.155, "400 K": 0.156, "500 K": 0.157, "600 K": 0.157}}, "dielectric_response": {"method": "Perturbation theory in r²SCAN+rVV10 by our DFT code, on one shifted k-point, with the ions' part from the harmonic modes at Γ. One soft mode can dominate that part in a cell.", "known_error": "These weren't checked against measurements, and defect levels in a quenched cell's gap can inflate them. In 99 chalcogenide cells the electronic constant was a median 6% above that of a method in VASP, and the static one 9%.", "electronic_dielectric_constant": 7.88, "static_dielectric_constant": 13.1, "mean_born_charges_e": {"As": 1.03, "Ge": 2.49, "S": -1.75, "Se": -1.26}}, "run_times": ["r²SCAN+rVV10 relaxation, perturbation theory with a field and Allen–Feldman sums in our DFT code (100 atoms): 1,115 s on 16 vCPUs (AMD EPYC)."]}